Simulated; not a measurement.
{"formula": "Sr4As2Te", "space_group": "Fd-3m", "property": "surface energy and band edges", "of": {"face": "(1 1 1)", "terminations": ["As, with Te at 0.95 Å beneath it as cut", "Te, with 3 Sr at 1.08 Å beneath it as cut"]}, "method": {"name": "r²SCAN+rVV10 on a slab", "program": "dft"}, "notes": ["The cut breaks 4.0 Sr–As (3.10 Å) and 2.7 Sr–Te (3.24 Å) bonds per nm², for the two new faces together.", "The slab's two sides differ, so its energy and stress are their means, and any pair of numbers is in the order of the terminations.", "The slab is bare and stoichiometric. A learned potential (PET-OMat) chose its cut.", "The values leave out spin–orbit coupling.", "The remaining notes are on the crystal's structure and ground state.", "The gap in r²SCAN+rVV10 is typically 20 to 30% too narrow, by our tests."], "caution": "Some of these results are doubtful; see the notes after them.", "structure": {"origin_choice": 2, "cell": {"a": 13.2}, "sites": [["Sr", "32e", 0.2333, 0.2333, 0.2333], ["As", "16c", 0, 0, 0], ["Te", "8b", 0.375, 0.375, 0.375]], "relaxed_in": "r²SCAN+rVV10", "starting_structure": "a calculated one from the Alexandria database", "slab": {"atoms": 42, "thickness_A": 22.9, "surface_cell": {"a": 9.33, "b": 9.33, "gamma": 60.0}}}, "values": {"mean_surface_energy_J_per_m2": null, "ionisation_energy_eV": null, "electron_affinity_eV": null}, "ground_state": {"method": "r²SCAN+rVV10", "program": "dft", "energy_above_hull_meV_per_atom": 102, "magnetic_order": "none"}, "notes_on_the_results": {"notes": ["As cut, the slab has an electric field inside, from a polar cut or from charge that passes between its sides, and it wasn't relaxed. Another termination of this face needn't have one. Such a field tilts a slab's levels, and makes its energy depend on its thickness. So its figures are unreliable, and none is given as a value.", "The remaining notes are on the crystal's structure and ground state.", "The crystal's relaxation began in space group I4_1/amd with 14 atoms in the primitive cell, and ended within 0.03 Å of the higher symmetry of space group Fd-3m."], "on_the_method": {"known_error": "None applies, since it gives no value."}}, "run_times": {"this_property": ["The learned potential PET-OMat, first guess at the structure, which DFT may not use (14 atoms): 8 s on 4 vCPUs (AMD EPYC).", "The learned potential PET-OMat, screening and relaxations of candidate slabs, 3 runs (at most 128 atoms): from 1.9 min (1 face) to 8.4 min (7 faces) on 16 vCPUs (AMD EPYC), summing to 13 min.", "r²SCAN+rVV10 single point, 22 runs: from 17 s (14 atoms, 324 k-points) to 9.1 min (70 atoms, 30 k-points, cell with vacuum) on 16 vCPUs, summing to 54 min.", "r²SCAN+rVV10 single point, 4 runs (14 atoms): from 25 s (36 k-points) to 71 s (72 k-points) on 4 vCPUs (Intel Xeon), summing to 2.9 min.", "r²SCAN+rVV10 relaxation in a fixed cell, 6 runs (cell with vacuum): from 54 s (56 atoms, 2 k-points, 5 steps) to 18 min (84 atoms, 6 k-points, 22 steps) on 16 vCPUs (Intel Xeon), summing to 44 min.", "r²SCAN+rVV10 single point with band energies, 2 runs (84 atoms, cell with vacuum): 5.9 min (6 k-points, bands at 10 k-points) and 11 min (24 k-points, bands at 14 k-points) on 16 vCPUs (Intel Xeon).", "r²SCAN+rVV10 single point with band energies (14 atoms, 16 k-points, bands at 1 k-point): 14 s on 4 vCPUs (Intel Xeon).", "HSE06 single point with band energies (14 atoms, 16 k-points, bands at 1 k-point): 32 s on 16 vCPUs (Intel Xeon).", "HSE06 single point, 2 runs (56 atoms, cell with vacuum): 2.5 min (2 k-points) and 16 min (6 k-points) on 16 vCPUs (Intel Xeon).", "Together these used 39 vCPU-hours.", "These runs were for 7 cuts of its faces together."]}}